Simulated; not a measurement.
{"formula": "CdO", "space_group": "Fm-3m", "property": "point defect", "of": {"defect": "O vacancy"}, "method": {"name": "r²SCAN supercell at one k-point, searched from several starting structures in PBEsol, corrected for its size, and set against HSE06's band edges, with the energies of the states that are stable or nearly so from a larger supercell of 128 atoms", "program": "VASP 6.6.1, with our DFT code for the band edges and the permittivity, and pydefect 0.10.1 for the correction", "known_error": "Seven anion vacancies' levels were 0.6 eV from measured ones on average; formation energies were 0.5 eV off for Schottky and Frenkel pairs, nearly all in halides, and a like calculation of neutral oxygen vacancies was 0.8 eV off; those tests had no larger supercell and no host whose gap r²SCAN closes."}, "notes": ["O₂ is taken as no richer than at 1000 K and 1 bar, and all else is at 0 K.", "The remaining notes are on the crystal's structure and ground state.", "The gap of an oxide of Zn, Cd, In or tetravalent Sn in r²SCAN is often half the real one."], "caution": "Some of these results are doubtful; see the notes after them.", "structure": {"cell": {"a": 4.706}, "sites": [["Cd", "4a", 0, 0, 0], ["O", "4b", 0.5, 0.5, 0.5]], "relaxed_in": "r²SCAN", "starting_structure": "a measured one from the Crystallography Open Database"}, "values": {"host_band_gap_eV": 0.9, "stable_charges": [2, 1, 0], "further_charges_may_be_stable": true, "transition_levels": [{"charges": "+2/+1", "above_valence_band_eV": 0.87, "below_conduction_band_eV": 0.03, "kind": "shallow donor"}, {"charges": "+1/0", "above_valence_band_eV": 0.89, "below_conduction_band_eV": 0.01, "kind": "shallow donor"}], "formation_energy_with_fermi_level_at_valence_band_top_eV": {"+2": -2.44, "+1": -1.57, "0": -0.67}, "formation_energy_with_fermi_level_in_mid_gap_eV": -1.54, "growth_for_these_energies": {"favours_the_defect": "most", "chemical_potentials_from_elements_at_0_K_eV": {"O": -2.51}, "in_equilibrium_with": ["elemental Cd"]}, "opposite_growth": {"chemical_potentials_from_elements_at_0_K_eV": {"O": -1.1}, "in_equilibrium_with": ["O₂ gas at 1000 K and 1 bar"], "adds_to_formation_energy_eV": 1.41}}, "ground_state": {"method": "r²SCAN", "program": "our DFT code", "energy_above_hull_meV_per_atom": 0, "magnetic_order": "none"}, "notes_on_the_results": {"notes": ["Its formation energy is below zero at every Fermi level, so either the crystal takes up this defect in bulk, or a competing phase that would limit it isn't listed.", "Charges from +2 to 0 were calculated, in a supercell of 54 atoms whose images lie 10.0 Å apart. There, at one mean-value k-point, away from Γ, VASP relaxed six defect structures with PBEsol, and then, with r²SCAN, the best at each charge that the defect held. A relaxation stops, often at its first step in the second functional, once it is predicted to gain under 4 meV more in the first or 8 meV in the second, and that gain is counted. One that runs out of steps may have up to 50 meV left. The size correction (after Kumagai and Oba) uses a static permittivity of 17.4. That permittivity may not be converged.", "Aligned by the mean electrostatic potential, HSE06's valence-band top lies 0.71 eV below r²SCAN's, and its conduction-band bottom 0.13 eV above r²SCAN's, whose gap is 0.06 eV with the supercell's settings. Unless it is said below, a deep level stays put while those edges move, so its depth changes by that edge's shift.", "With r²SCAN, VASP also relaxed the states that are stable or nearly so in a larger supercell, of 128 atoms whose images lie 13.3 Å apart, and corrected them likewise. That changed their energies by +0.02 eV at +2. The results include those changes, while the structures and any other state's energy are the first cell's. Counting from the valence-band top, the first cell alone gave (+2/+1) shallow, about 0.026 eV from the conduction-band bottom by a hydrogen-like model; (+1/0) shallow, under 0.01 eV from the conduction-band bottom by a hydrogen-like model.", "The level (+2/+1) is shallow: no deeper state of its electron was found by a search that began in PBEsol, and a hydrogen-like model with a calculated band mass of 0.15 free-electron masses binds it by roughly 0.026 eV. The level (+1/0) is shallow: no deeper state of its electron was found by a search that began in PBEsol, and a hydrogen-like model with a calculated band mass of 0.15 free-electron masses binds it by under 0.01 eV.", "At a charge of +2, its 6 nearest Cd (at first 2.35 Å away) move about 0.1 Å outwards.", "No run was made at a negative charge, since the search stops where PBEsol shows no level of the defect's own for more electrons, so such a state isn't ruled out.", "With so narrow a gap in r²SCAN the bands are far from parabolic, so the band mass is rough, and so is a shallow level's depth.", "The remaining notes are on the crystal's structure and ground state.", "Learned potentials relaxed some other structures of this formula and put them higher, and DFT didn't calculate them, so one may still be lower."]}, "run_times": {"this_property": ["Our DFT code, r²SCAN single point, 2 runs (2 atoms): 4 s (7×7×7 k-mesh) and 4 s (11×11×11 k-mesh) on 4 vCPUs (AMD EPYC).", "Our DFT code, r²SCAN single point with band energies, 3 runs (2 atoms): from 6 s (10×10×10 k-mesh, bands at 5 k-points) to 7 s (10×10×10 k-mesh, bands at 146 k-points) on 4 vCPUs (Intel Xeon), summing to 19 s.", "Our DFT code, HSE06 single point (2 atoms, 8×8×8 k-mesh): 4 s on 16 vCPUs (AMD EPYC).", "Our DFT code, r²SCAN DFPT Γ-point phonons, permittivity and Born charges with their ground state (2 atoms, 10×10×10 k-mesh, further k-points of its own for the field's response): 27 s on 4 vCPUs (Intel Xeon).", "pydefect, finite-size charge corrections, 6 runs: 2 s each on 4 vCPUs, summing to 12 s.", "Its runs, timed or not, include those on the perfect crystal, and any on an element, but not those behind its hull of competing phases."]}}